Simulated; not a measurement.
{"formula": "CsLaZnSe3", "space_group": "Cmcm", "property": "orbital make-up of the electronic states", "method": {"name": "r²SCAN+rVV10, with Löwdin's projections of the states", "program": "our DFT code", "known_error": "In our tests on 61 crystals, our DFT code and VASP agreed within 0.05 eV on a centre and 1 point on a share nine times in ten, but another choice of orbitals often changes a share by 10 to 60% of itself, and typically moves a centre by 0.1 eV, or by 0.3 for an early metal's d and 0.7 for a metal's p."}, "notes": ["Our DFT code projects the states on free atoms' orbitals, made orthogonal by Löwdin's method, and our own script averages over energy, so counts and shares are approximate.", "A shell's centre is the mean energy of the middle 80% of its filled states, over all its element's atoms, and its marks are the means around their 10% and 90% points. Its count includes its share of the bonds, so a formally empty shell has one too.", "In our tests against measurement (in arXiv:1505.05245 and arXiv:2007.11150), r²SCAN put the d states of Zn and Cd 1.6 to 3.2 eV too high.", "Energies are from the valence-band top, and states are counted down to −12 eV, or −17 for Cs 5p, La 5d, Zn 3d and Se 4p. A shell may have gaps between its marks, so its centre is a mean and needn't be a level. Weight in a distant band can pull a mark far out, and the centre too.", "The shares of the highest filled and the lowest empty state are means over any states that are degenerate with them. Those within 0.3 eV can differ, since a flatter band nearby can outweigh that state.", "The empty d shell of Cs isn't projected on, so the other atoms' shares take in part of that weight.", "The d shell of La is wide enough to take in part of the neighbours' states, so its weight in the filled states can be too high.", "The f shell of La is empty in the free atom, so its count is mixed in from other states, and its weight in the filled states depends much on the projection.", "r²SCAN puts the empty f levels of La too low, so their share of the lowest empty states can be too high.", "These states are calculated without spin–orbit coupling, which would split Cs 5p and Se 4p.", "The remaining notes are on the crystal's structure and ground state.", "The gap in r²SCAN+rVV10 is typically 20 to 30% too narrow, by our tests."], "caution": "Some of these results are doubtful; see the notes after them.", "structure": {"cell": {"a": 4.309, "b": 15.659, "c": 11.445}, "sites": [["Cs", "4c", 0, 0.2603, 0.25], ["La", "4a", 0, 0, 0], ["Zn", "4c", 0, 0.5414, 0.25], ["Se", "4c", 0, 0.9464, 0.25], ["Se", "8f", 0, 0.377, 0.5695]], "relaxed_in": "r²SCAN+rVV10", "starting_structure": "a calculated one from the Open Quantum Materials Database"}, "values": {"filled_shells": {"Cs 5p": {"electrons_per_atom": 6.0, "centre_eV": -7.62, "lower_mark_eV": -7.8, "upper_mark_eV": -7.4}, "La 5d": {"electrons_per_atom": 1.8, "centre_eV": null, "lower_mark_eV": null, "upper_mark_eV": -0.9}, "La 4f": {"electrons_per_atom": 0.2, "centre_eV": -0.72, "lower_mark_eV": -3.7, "upper_mark_eV": -0.2}, "Zn 3d": {"electrons_per_atom": 10.0, "centre_eV": -6.15, "lower_mark_eV": -6.2, "upper_mark_eV": -6.1}, "Se 4p": {"electrons_per_atom": 4.9, "centre_eV": -1.36, "lower_mark_eV": -3.4, "upper_mark_eV": -0.3}}, "shares_within_0.3_eV_of_the_valence_band_top_percent": {"Se 4p": 90, "La 4f": 4, "La 5d": 1, "Zn 3d": 1, "the rest": 3}, "shares_within_0.3_eV_of_the_conduction_band_bottom_percent": {"La 5d": 41, "Se 4p": 14, "La 4f": 4, "the rest": 41}, "shares_of_the_highest_filled_state_percent": {"Se 4p": 90, "La 4f": 6, "Zn 3d": 1, "the rest": 2}, "shares_of_the_lowest_empty_state_percent": {"La 5d": 23, "Se 4p": 11, "the rest": 66}}, "ground_state": {"method": "r²SCAN+rVV10", "program": "our DFT code", "energy_above_hull_meV_per_atom": 0, "magnetic_order": "none"}, "notes_on_the_results": {"notes": ["Part of La 5d lies far down, among the s bands, which pull its lower mark down to −11.1 eV, and can pull its centre too, which comes out at −2.72 eV, so neither is given as a value.", "The highest energy at which Cs 5p holds most of the states is −7.34 eV, and the next band begins 1.05 eV above that.", "The rest of the states lies in shells that aren't named, such as most elements' outer s, or in no orbital, as between the atoms. At the conduction-band bottom it is so large that the named shells are a poor description. Most metals' empty p shells aren't projected on, so their neighbours' counts and shares take in part of that weight."]}, "run_times": {"this_property": ["Our DFT code, r²SCAN+rVV10 single point with density of states (12 atoms, 108 k-points, 845-point k-mesh for the density of states): 59 s on 16 vCPUs (Intel Xeon)."]}}